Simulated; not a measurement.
{"formula": "Si2CN4", "space_group": "Aea2", "property": "a dopant's or impurity's charge states, levels and formation energy", "of": {"defect": "Rh on Si's site"}, "series": ["Guests on Si's site in Si2CN4 (Aea2)", "Rh on Si's site in different crystals"], "results": {"r²SCAN": {"method": {"name": "r²SCAN supercell at one k-point, searched from several starting structures in PBEsol, corrected for its size, and set against HSE06's band edges, with the energies of the states that are stable or nearly so from a larger supercell of 168 atoms", "program": "VASP 6.6.1 for the supercells and the alignment of the band edges, and our DFT code for the host's permittivities, gap in HSE06 and competing phases, with our own scripts for the search, the relaxations and the size correction", "known_error": "As it's run here, against 33 measured levels of 4d and 5d metals on a site (21 in Si or Ge), this method was 0.18 eV off on average, or 14% of the gap (35% at worst), and mostly too high, where guessing mid-gap is 26% off. Any that it didn't find in the gap (5) count as at its edge. That passed our mark. The tests of the method as it's run here weren't blind: the calculation, and our rules for which values count, were refined after results on those cases had been seen, though nothing was fitted to them. Formation energies were checked only for 8 interstitial 3d metals in Si, and were 0.43 eV (16%) from measured ones on average, and mostly too low.", "formation_energies": "They are VASP's, all lowered by 0.01 eV, which is our DFT code's difference from it on single points at a charge of −1, each with its own elements. That is because VASP's PAW files here are lighter."}, "values": {"host_band_gap_in_HSE06_eV": 5.77, "stable_charges": [2, 1, 0, -1, -2, -3, -4], "transition_levels": [{"charges": "+2/+1", "above_valence_band_eV": 0.04, "below_conduction_band_eV": 5.73}, {"charges": "+1/0", "above_valence_band_eV": 1.14, "below_conduction_band_eV": 4.63}, {"charges": "0/-1", "above_valence_band_eV": 2.3, "below_conduction_band_eV": 3.47}, {"charges": "-1/-2", "above_valence_band_eV": 3.92, "below_conduction_band_eV": 1.85}, {"charges": "-2/-3", "above_valence_band_eV": 5.21, "below_conduction_band_eV": 0.56}, {"charges": "-3/-4", "above_valence_band_eV": 5.23, "below_conduction_band_eV": 0.54}], "formation_energy_with_fermi_level_at_valence_band_top_eV": {"+2": 2.85, "+1": 2.89, "0": 4.03, "-1": 6.33, "-2": 10.26, "-3": 15.47, "-4": 20.7, "-5": 26.95}, "formation_energy_with_fermi_level_in_mid_gap_eV": 3.45, "growth_for_these_energies": {"chemical_potentials_from_elements_at_0_K_eV": {"Rh": 0.0, "Si": -2.98}, "in_equilibrium_with": ["the phases into which the crystal would decompose, in its place", "elemental Rh", "solid Si₃N₄ from the Materials Project"]}, "unpaired_electrons": {"+2": 1, "+1": 0, "0": 1, "-1": 0, "-2": null, "-3": 2, "-4": 1}}, "bader_charges": {"method": "Bader's partition of r²SCAN's density in our DFT code, on VASP's structures and spins, in units of e. They are usually much smaller than formal charges.", "by_the_cell's_charge": {"+2": {"guest": 1.4, "atom_that_it_replaces": 3.25, "nearest_neighbours": [{"element": "N", "count": 4, "mean_charge": -1.57, "in_the_perfect_crystal": -2.26}]}, "+1": {"guest": 1.35, "atom_that_it_replaces": 3.25, "nearest_neighbours": [{"element": "N", "count": 4, "mean_charge": -1.65, "in_the_perfect_crystal": -2.26}]}, "0": {"guest": 1.26, "atom_that_it_replaces": 3.25, "nearest_neighbours": [{"element": "N", "count": 4, "mean_charge": -1.77, "in_the_perfect_crystal": -2.26}]}, "−1": {"guest": 1.11, "atom_that_it_replaces": 3.25, "nearest_neighbours": [{"element": "N", "count": 4, "mean_charge": -1.87, "in_the_perfect_crystal": -2.26}]}, "−2": {"guest": 0.84, "atom_that_it_replaces": 3.25, "nearest_neighbours": [{"element": "N", "count": 4, "mean_charge": -1.96, "in_the_perfect_crystal": -2.26}]}, "−3": {"guest": 0.61, "atom_that_it_replaces": 3.25, "nearest_neighbours": [{"element": "C", "count": 1, "mean_charge": 1.46, "in_the_perfect_crystal": 1.94}, {"element": "N", "count": 4, "mean_charge": -2.01, "in_the_perfect_crystal": -2.26}]}, "−4": {"guest": 0.57, "atom_that_it_replaces": 3.25, "nearest_neighbours": [{"element": "C", "count": 1, "mean_charge": 1.17, "in_the_perfect_crystal": 1.94}, {"element": "N", "count": 3, "mean_charge": -1.93, "in_the_perfect_crystal": -2.21}]}}}, "second_code": {"method": "Our DFT code repeated the stable states in r²SCAN as single points on VASP's structures and spins, with its own PAW files and its own energies of the elements. It then searched each for a lower electronic state, with the spin free and the atoms held. The structures, the band edges, any change in a larger supercell and any hydrogen-like estimate are taken from the first calculation, so those aren't checked.", "levels_above_valence_band": {"(+2/+1)": {"VASP_eV": 0.04, "dft_eV": 0.05, "difference_as_percent_of_the_gap": 0.1}, "(+1/0)": {"VASP_eV": 1.14, "dft_eV": 1.15, "difference_as_percent_of_the_gap": 0.2}, "(0/−1)": {"VASP_eV": 2.3, "dft_eV": 2.32, "difference_as_percent_of_the_gap": 0.3}, "(−1/−2)": {"VASP_eV": 3.92, "dft_eV": 3.86, "difference_as_percent_of_the_gap": -1.1}, "(−2/−3)": {"VASP_eV": 5.21, "dft_eV": 5.2, "difference_as_percent_of_the_gap": -0.1}, "(−3/−4)": {"VASP_eV": 5.23, "dft_eV": 5.28, "difference_as_percent_of_the_gap": 0.9}}, "formation_energy_from_the_elements_in_mid_gap": {"VASP_eV": 6.43, "dft_eV": 6.42, "difference_as_percent": -0.1}, "search_by_charge": {"+2": "It found no state more than 0.05 eV lower.", "+1": "It found no state more than 0.05 eV lower.", "0": "It found no state more than 0.05 eV lower.", "−1": "It found no state more than 0.05 eV lower.", "−2": "It found no state more than 0.05 eV lower.", "−3": "It found no state more than 0.05 eV lower.", "−4": "It found no state more than 0.05 eV lower."}}, "g0w0": {"method": "Our DFT code ran G₀W₀ from r²SCAN, without spin–orbit coupling, on the host's own cell, with a k-mesh of 3×3×3, and on the defect's closed shells, with the supercell's 84 sites and one k-point. A closed shell's quasiparticle gives the level with the atoms held, and our own code corrects that for the cell's size, taking its charge as a point. VASP's energy of the relaxation that follows is added where an electron leaves, and subtracted where one arrives. A level that takes several electrons at once is the mean of its steps. These levels weren't converged in the cell's size or checked against measurements, and a d or f level can depend strongly on the functional from which G₀W₀ starts.", "host's_gap_eV": 7.07, "levels": {"(+2/+1)": {"r²SCAN's_level_as_percent_of_HSE06's_gap": 1, "doubt": "Our DFT code warned of this quasiparticle, or it mixes several of r²SCAN's orbitals.", "G₀W₀'s_level_above_its_valence_band_eV": 0.25, "as_percent_of_its_gap": 4, "steps": [{"from_charge": 1, "to_charge": 2, "G₀W₀'s_level_with_the_atoms_held_eV": 0.01, "r²SCAN's_relaxation_energy_eV": 0.32, "change_in_a_larger_supercell_eV": -0.08}]}, "(+1/0)": {"r²SCAN's_level_as_percent_of_HSE06's_gap": 20, "G₀W₀'s_level_above_its_valence_band_eV": 1.47, "as_percent_of_its_gap": 21, "steps": [{"from_charge": 1, "to_charge": 0, "G₀W₀'s_level_with_the_atoms_held_eV": 2.13, "r²SCAN's_relaxation_energy_eV": 0.61, "change_in_a_larger_supercell_eV": -0.06}]}, "(0/−1)": {"r²SCAN's_level_as_percent_of_HSE06's_gap": 40, "G₀W₀'s_level_above_its_valence_band_eV": 2.77, "as_percent_of_its_gap": 39, "steps": [{"from_charge": -1, "to_charge": 0, "G₀W₀'s_level_with_the_atoms_held_eV": 2.06, "r²SCAN's_relaxation_energy_eV": 0.67, "change_in_a_larger_supercell_eV": 0.04}]}, "(−1/−2)": {"r²SCAN's_level_as_percent_of_HSE06's_gap": 68, "G₀W₀'s_level_above_its_valence_band_eV": 4.42, "as_percent_of_its_gap": 63, "steps": [{"from_charge": -1, "to_charge": -2, "G₀W₀'s_level_with_the_atoms_held_eV": 5.22, "r²SCAN's_relaxation_energy_eV": 0.83, "change_in_a_larger_supercell_eV": 0.02}]}}}}, "HSE06": {"method": {"name": "HSE06 supercell at one k-point, with the atoms relaxed from where r²SCAN left them after a search in PBEsol, and also from where the other hybrid did, and corrected for its size, with r²SCAN's changes of energy in a larger supercell of 168 atoms", "program": "Our DFT code, after the semilocal runs in VASP 6.6.1, with our own scripts for the search, the relaxations and the size correction", "known_error": "As it's run here, against 33 measured levels of 4d and 5d metals on a site (21 in Si or Ge), this method was 0.12 eV off on average, or 10% of the gap (32% at worst), and mostly too high, where guessing mid-gap is 26% off. Any that it didn't find in the gap (6) count as at its edge. That passed our mark. The tests of the method as it's run here weren't blind: the calculation, and our rules for which values count, were refined after results on those cases had been seen, though nothing was fitted to them."}, "values": {"host_band_gap_eV": 5.78, "stable_charges": [1, 0, -1, -2, -4], "further_charges_may_be_stable": true, "transition_levels": [{"charges": "+1/0", "above_valence_band_eV": 0.85, "below_conduction_band_eV": 4.93}, {"charges": "0/-1", "above_valence_band_eV": 2.03, "below_conduction_band_eV": 3.75}, {"charges": "-1/-2", "above_valence_band_eV": 3.69, "below_conduction_band_eV": 2.09}, {"charges": "-2/-4", "above_valence_band_eV": 5.27, "below_conduction_band_eV": 0.51}], "capture_of_a_carrier": {"charge_before": -2, "captures": "hole", "zero_phonon_line_eV": 3.69, "relaxation_energy_eV": 0.92, "mean_phonon_energy_meV": null, "huang_rhys_factor": null, "classical_barrier_to_nonradiative_capture_eV": null, "emission_peak_if_radiative_eV": 2.77, "emission_width_at_300_K_eV": null}}}, "DD-RSH-CAM": {"method": {"name": "DD-RSH-CAM supercell at one k-point, with the atoms relaxed from where r²SCAN left them after a search in PBEsol, and also from where the other hybrid did, and corrected for its size, with r²SCAN's changes of energy in a larger supercell of 168 atoms", "program": "Our DFT code, after the semilocal runs in VASP 6.6.1, with our own scripts for the search, the relaxations and the size correction", "known_error": "As it's run here, against 31 measured levels of 4d and 5d metals on a site (21 in Si or Ge), this method was 0.17 eV off on average, or 13% of the gap (32% at worst), and mostly too high, where guessing mid-gap is 25% off. Any that it didn't find in the gap (6) count as at its edge. That passed our mark. It gave no value for 2 more. The tests of the method as it's run here weren't blind: the calculation, and our rules for which values count, were refined after results on those cases had been seen, though nothing was fitted to them."}, "values": {"host_band_gap_eV": 7.46, "stable_charges": [3, 1, 0, -1, -2, -3, -4, -5], "further_charges_may_be_stable": true, "transition_levels": [{"charges": "+3/+1", "above_valence_band_eV": 0.61, "below_conduction_band_eV": 6.85}, {"charges": "+1/0", "above_valence_band_eV": 1.35, "below_conduction_band_eV": 6.11}, {"charges": "0/-1", "above_valence_band_eV": 2.68, "below_conduction_band_eV": 4.78}, {"charges": "-1/-2", "above_valence_band_eV": 4.15, "below_conduction_band_eV": 3.31}, {"charges": "-2/-3", "above_valence_band_eV": 6.26, "below_conduction_band_eV": 1.19}, {"charges": "-3/-4", "above_valence_band_eV": 6.88, "below_conduction_band_eV": 0.58}, {"charges": "-4/-5", "above_valence_band_eV": 7.4, "below_conduction_band_eV": 0.06}], "capture_of_a_carrier": {"charge_before": 0, "captures": "electron", "zero_phonon_line_eV": 4.78, "relaxation_energy_eV": 0.87, "mean_phonon_energy_meV": 115, "huang_rhys_factor": null, "classical_barrier_to_nonradiative_capture_eV": 4.37, "emission_peak_if_radiative_eV": 3.9, "emission_width_at_300_K_eV": 0.76}}}}, "formation_energy_from_the_elements_in_mid_gap": {"about": "The guest comes from its element at 0 K, and any atom that it replaces returns to its own, so no compound limits their chemical potentials. The Fermi level is in the middle of HSE06's gap, and each method has its own lowest charge there. The elements have r²SCAN's structures and magnetic orders in each method, but for weak moments and moves worth under 0.05 eV, and any change that r²SCAN found in a larger supercell is added in each. Unless it's noted otherwise, the r²SCAN and rev-vdW-DF2 values are VASP's, shifted by our DFT code's difference from it on single points in r²SCAN. The HSE06 value comes from the same code and supercells as its levels, with no dispersion forces. The rev-vdW-DF2 value comes from single points in VASP on r²SCAN's structures and spins, at each charge within 0.5 eV of the lowest in r²SCAN. HSE06's and rev-vdW-DF2's formation energies haven't been checked against measurements. HSE06's value rests on elemental Rh, and a hybrid is poorly suited to a metal with partly filled d bands.", "r²SCAN": {"program": "VASP, shifted towards our DFT code", "charge": -1, "energy_eV": 6.42}, "HSE06": {"program": "our DFT code", "charge": -1, "energy_eV": 5.98, "by_charge_with_fermi_level_at_valence_band_top_eV": {"+1": 6.0, "0": 6.85, "−1": 8.88, "−2": 12.56, "−4": 23.11}}, "rev-vdW-DF2": {"program": "VASP, shifted towards our DFT code", "charge": -1, "energy_eV": 6.17}, "agreement": {"on_the_sign": "they agree", "spread_eV": 0.44, "spread_as_percent_of_the_mean_size": 7}}, "explaining_quantities": {"about": "These are for the first supercell, and the charges that came out stable, except those whose energy is only an estimate. Each functional relaxes from the last one's structure, and stops once it's predicted to gain under 8 meV more (16 in r²SCAN, after its first step), so distances may be a few hundredths of an Å off its own minimum, or still the last one's. One k-point can split bonds that should be equal, by as much as 6% for a soft centre in a narrow gap, and so a splitting of that size doesn't show a real distortion. A guest's move off its site may be false too. Orbitals are Kohn–Sham ones at the supercell's one k-point, which misses the band edges, and count from that functional's own valence-band top with no correction for the cell's charge, so they aren't transition levels. The nearest atoms needn't all be bonded.", "host_band_edges_on_r²SCAN's_structure_with_the_mean_potentials_aligned": {"r²SCAN": {"valence_band_top_eV": 0.0, "conduction_band_bottom_eV": 4.94}, "HSE06": {"valence_band_top_eV": -0.61, "conduction_band_bottom_eV": 5.17}}, "host_static_permittivity_in_r²SCAN_principal_values": [5.0, 5.1, 8.9], "r²SCAN": {"moments_and_shares": "within VASP's atomic spheres", "nearest_atoms_of_the_replaced_atom_Å": {"N": [1.69, 1.72, 1.73, 1.73]}, "by_charge": {"+2": {"nearest_atoms_Å": {"N": [1.85, 1.89, 1.9, 1.91]}, "guest_off_its_site_Å": 0.2, "largest_move_of_a_host_atom_Å": 0.72, "the_cell's_moment_μB": 1, "moment_on_the_guest_μB": 0.18, "highest_filled_orbital": {"eV": -0.06, "percent_on_the_guest": 1}, "lowest_empty_orbital": {"eV": 0.23, "percent_on_the_guest": 27}}, "+1": {"nearest_atoms_Å": {"N": [1.86, 1.9, 1.91, 1.95]}, "guest_off_its_site_Å": 0.25, "largest_move_of_a_host_atom_Å": 0.68, "the_cell's_moment_μB": 0, "highest_filled_orbital": {"eV": 0.1, "percent_on_the_guest": 25}, "lowest_empty_orbital": {"eV": 0.93, "percent_on_the_guest": 52}}, "0": {"nearest_atoms_Å": {"N": [1.95, 1.96, 1.96, 1.97]}, "guest_off_its_site_Å": 0.33, "largest_move_of_a_host_atom_Å": 0.76, "the_cell's_moment_μB": 1, "moment_on_the_guest_μB": 0.5, "highest_filled_orbital": {"eV": 0.6, "percent_on_the_guest": 45}, "lowest_empty_orbital": {"eV": 1.45, "percent_on_the_guest": 58}}, "-1": {"nearest_atoms_Å": {"N": [1.98, 2.0, 2.03, 2.05]}, "guest_off_its_site_Å": 0.45, "largest_move_of_a_host_atom_Å": 1.02, "the_cell's_moment_μB": 0, "highest_filled_orbital": {"eV": 1.35, "percent_on_the_guest": 64}, "lowest_empty_orbital": {"eV": 2.74, "percent_on_the_guest": 69}}, "-2": {"is_settled": false, "nearest_atoms_Å": {"N": [2.05, 2.06, 2.08, 2.12]}, "guest_off_its_site_Å": 0.4, "largest_move_of_a_host_atom_Å": 1.25, "the_cell's_moment_μB": 1, "moment_on_the_guest_μB": 0.73, "highest_filled_orbital": {"eV": 2.3, "percent_on_the_guest": 69}, "lowest_empty_orbital": {"eV": 3.48, "percent_on_the_guest": 68}}, "-3": {"nearest_atoms_Å": {"N": [2.16, 2.17, 2.3, 2.33], "C": [2.24]}, "guest_off_its_site_Å": 0.86, "largest_move_of_a_host_atom_Å": 1.56, "the_cell's_moment_μB": 2, "moment_on_the_guest_μB": 1.5, "highest_filled_orbital": {"eV": 2.8, "percent_on_the_guest": 67}, "lowest_empty_orbital": {"eV": 4.32, "percent_on_the_guest": 82}}, "-4": {"nearest_atoms_Å": {"C": [1.97], "N": [2.02, 2.35, 2.35, 2.42]}, "guest_off_its_site_Å": 1.04, "largest_move_of_a_host_atom_Å": 1.73, "the_cell's_moment_μB": 1, "moment_on_the_guest_μB": 0.86, "highest_filled_orbital": {"eV": 2.49, "percent_on_the_guest": 80}, "lowest_empty_orbital": {"eV": 3.96, "percent_on_the_guest": 80}}}}, "HSE06": {"moments_and_shares": "Hirshfeld's and Voronoi's, in our DFT code", "nearest_atoms_of_the_replaced_atom_Å": {"N": [1.69, 1.72, 1.73, 1.73]}, "by_charge": {"+1": {"nearest_atoms_Å": {"N": [1.82, 1.86, 1.87, 1.92]}, "guest_off_its_site_Å": 0.23, "largest_move_of_a_host_atom_Å": 0.62, "the_cell's_moment_μB": 0, "highest_filled_orbital": {"eV": 0.04, "percent_on_the_guest": 9}, "lowest_empty_orbital": {"eV": 1.88, "percent_on_the_guest": 39}}, "0": {"nearest_atoms_Å": {"N": [1.93, 1.94, 1.94, 1.94]}, "guest_off_its_site_Å": 0.31, "largest_move_of_a_host_atom_Å": 0.74, "the_cell's_moment_μB": 1, "moment_on_the_guest_μB": 0.51, "highest_filled_orbital": {"eV": 0.48, "percent_on_the_guest": 26}, "lowest_empty_orbital": {"eV": 2.36, "percent_on_the_guest": 44}}, "-1": {"nearest_atoms_Å": {"N": [1.97, 1.98, 2.01, 2.03]}, "guest_off_its_site_Å": 0.44, "largest_move_of_a_host_atom_Å": 1.0, "the_cell's_moment_μB": 0, "highest_filled_orbital": {"eV": 1.1, "percent_on_the_guest": 37}, "lowest_empty_orbital": {"eV": 3.78, "percent_on_the_guest": 56}}, "-2": {"nearest_atoms_Å": {"N": [2.03, 2.05, 2.08, 2.1]}, "guest_off_its_site_Å": 0.4, "largest_move_of_a_host_atom_Å": 1.22, "the_cell's_moment_μB": 1, "moment_on_the_guest_μB": 0.76, "highest_filled_orbital": {"eV": 2.1, "percent_on_the_guest": 51}, "lowest_empty_orbital": {"eV": 4.54, "percent_on_the_guest": 52}}, "-4": {"nearest_atoms_Å": {"C": [1.97], "N": [2.0, 2.32, 2.36, 2.46]}, "guest_off_its_site_Å": 1.06, "largest_move_of_a_host_atom_Å": 1.74, "the_cell's_moment_μB": 1, "moment_on_the_guest_μB": 0.84, "highest_filled_orbital": {"eV": 2.3, "percent_on_the_guest": 54}, "lowest_empty_orbital": {"eV": 5.16, "percent_on_the_guest": 59}}}}, "DD-RSH-CAM": {"moments_and_shares": "Hirshfeld's and Voronoi's, in our DFT code", "nearest_atoms_of_the_replaced_atom_Å": {"N": [1.69, 1.72, 1.73, 1.73]}, "by_charge": {"+3": {"nearest_atoms_Å": {"N": [1.9, 1.96, 2.07, 2.35], "C": [2.03]}, "guest_off_its_site_Å": 1.31, "largest_move_of_a_host_atom_Å": 1.65, "the_cell's_moment_μB": 4, "moment_on_the_guest_μB": 1.09, "highest_filled_orbital": {"eV": -0.09, "percent_on_the_guest": 0}, "lowest_empty_orbital": {"eV": 3.29, "percent_on_the_guest": 14}}, "+1": {"nearest_atoms_Å": {"N": [1.81, 1.85, 1.87, 1.91]}, "guest_off_its_site_Å": 0.2, "largest_move_of_a_host_atom_Å": 0.58, "the_cell's_moment_μB": 0, "highest_filled_orbital": {"eV": -0.02, "percent_on_the_guest": 4}, "lowest_empty_orbital": {"eV": 3.38, "percent_on_the_guest": 40}}, "0": {"nearest_atoms_Å": {"N": [1.91, 1.92, 1.92, 1.93]}, "guest_off_its_site_Å": 0.27, "largest_move_of_a_host_atom_Å": 0.78, "the_cell's_moment_μB": 1, "moment_on_the_guest_μB": 0.6, "highest_filled_orbital": {"eV": 0.25, "percent_on_the_guest": 18}, "lowest_empty_orbital": {"eV": 4.13, "percent_on_the_guest": 47}}, "-1": {"nearest_atoms_Å": {"N": [1.95, 1.97, 2.0, 2.02]}, "guest_off_its_site_Å": 0.39, "largest_move_of_a_host_atom_Å": 1.04, "the_cell's_moment_μB": 0, "highest_filled_orbital": {"eV": 0.91, "percent_on_the_guest": 26}, "lowest_empty_orbital": {"eV": 5.47, "percent_on_the_guest": 56}}, "-2": {"nearest_atoms_Å": {"N": [2.07, 2.1, 2.13, 2.15]}, "guest_off_its_site_Å": 0.4, "largest_move_of_a_host_atom_Å": 1.1, "the_cell's_moment_μB": 3, "moment_on_the_guest_μB": 2.35, "highest_filled_orbital": {"eV": 1.46, "percent_on_the_guest": 32}, "lowest_empty_orbital": {"eV": 6.63, "percent_on_the_guest": 64}}, "-3": {"nearest_atoms_Å": {"N": [2.17, 2.22, 2.27, 2.33], "C": [2.65]}, "guest_off_its_site_Å": 0.7, "largest_move_of_a_host_atom_Å": 1.51, "the_cell's_moment_μB": 2, "moment_on_the_guest_μB": 1.72, "highest_filled_orbital": {"eV": 2.87, "percent_on_the_guest": 54}, "lowest_empty_orbital": {"eV": 7.69, "percent_on_the_guest": 0}}, "-4": {"nearest_atoms_Å": {"C": [1.99], "N": [2.0, 2.29, 2.4]}, "guest_off_its_site_Å": 1.11, "largest_move_of_a_host_atom_Å": 1.8, "the_cell's_moment_μB": 1, "moment_on_the_guest_μB": 0.97, "highest_filled_orbital": {"eV": 2.23, "percent_on_the_guest": 37}, "lowest_empty_orbital": {"eV": 7.3, "percent_on_the_guest": 35}}, "-5": {"nearest_atoms_Å": {"C": [1.91], "N": [1.98, 2.29, 2.6]}, "guest_off_its_site_Å": 1.32, "largest_move_of_a_host_atom_Å": 2.01, "the_cell's_moment_μB": 0, "highest_filled_orbital": {"eV": 3.39, "percent_on_the_guest": 71}, "lowest_empty_orbital": {"eV": 7.52, "percent_on_the_guest": 1}}}}}, "structure": {"host": {"relaxed_in": "r²SCAN", "relaxed_by": "our DFT code", "cell": {"a": 5.467, "b": 13.926, "c": 4.85}, "sites": [["Si", "8b", 0.097, 0.2023, 0], ["C", "4a", 0, 0, 0.0491], ["N", "8b", 0.0282, 0.0856, 0.0553], ["N", "8b", 0.1257, 0.228, 0.6543]], "starting_structure": "a calculated one from the Materials Project"}, "defect_in_r²SCAN": {"supercell_vectors_Å": [[10.935, 0.0, 0.0], [5.467, -6.963, -7.274], [5.467, 6.963, -7.274]], "the_16_nearest_atoms_from_the_guest_by_charge_Å": {"+2": [["N", -0.91, -1.62, -0.02], ["N", -1.14, 1.29, 0.77], ["N", 0.33, 0.66, -1.75], ["N", 1.67, 0.57, 0.74], ["C", -0.67, -2.82, 0.1], ["Si", 1.8, 0.16, 2.43], ["Si", -0.93, 1.53, 2.48], ["Si", 1.84, 0.14, -2.45], ["Si", -1.0, 1.55, -2.47], ["Si", -2.69, 1.52, -0.04], ["N", 1.93, -1.48, -1.97], ["N", -2.44, 1.05, -1.68], ["N", 0.27, 0.49, 3.15], ["Si", 2.9, 1.52, -0.06], ["N", 2.15, -1.48, 2.55], ["N", 3.05, 1.09, -1.71]], "+1": [["N", -0.91, -1.58, 0.39], ["N", 0.33, 0.78, -1.71], ["N", -1.12, 1.32, 0.8], ["N", 1.71, 0.51, 0.79], ["C", -0.63, -2.78, 0.3], ["N", 1.82, -1.43, -1.92], ["Si", 1.81, 0.21, -2.4], ["Si", 1.81, 0.19, 2.49], ["Si", -1.0, 1.63, -2.42], ["Si", -2.66, 1.56, 0.02], ["Si", -0.91, 1.56, 2.51], ["N", -2.45, 1.13, -1.63], ["Si", 2.87, 1.52, 0.0], ["N", 0.28, 0.54, 3.21], ["N", 3.06, 1.11, -1.66], ["N", 2.17, -1.43, 2.77]], "0": [["N", -0.6, -1.53, 1.04], ["N", 0.24, 1.0, -1.67], ["N", -1.19, 1.31, 0.85], ["N", 1.66, 0.6, 0.86], ["N", 1.64, -1.27, -1.79], ["C", -0.57, -2.7, 0.7], ["Si", 1.67, 0.38, -2.33], ["Si", 1.72, 0.3, 2.54], ["Si", -2.69, 1.62, 0.09], ["Si", -1.0, 1.63, 2.51], ["Si", -1.1, 1.78, -2.37], ["Si", 2.77, 1.64, 0.06], ["N", -2.53, 1.23, -1.58], ["N", 0.2, 0.66, 3.28], ["N", 2.97, 1.24, -1.61], ["C", 2.05, -2.41, -1.99]], "-1": [["N", 1.62, 0.7, 0.91], ["N", -1.22, 1.31, 0.89], ["N", 0.2, 1.19, -1.63], ["N", -0.34, -1.47, 1.39], ["N", 1.54, -1.14, -1.72], ["C", -0.5, -2.56, 0.9], ["Si", 1.59, 0.53, -2.27], ["Si", 1.68, 0.39, 2.58], ["Si", -2.69, 1.71, 0.13], ["Si", -1.02, 1.69, 2.53], ["Si", 2.72, 1.73, 0.12], ["Si", -1.12, 1.93, -2.33], ["N", -2.58, 1.39, -1.55], ["N", 0.18, 0.78, 3.35], ["C", 1.98, -2.28, -1.92], ["N", 2.94, 1.33, -1.55]], "-2, not settled": [["N", -1.43, -1.44, -0.25], ["N", 1.65, 1.07, 0.6], ["N", 0.33, 0.46, -2.0], ["N", -1.18, 1.61, 0.69], ["C", -1.03, -2.56, -0.08], ["Si", 1.73, 0.5, 2.17], ["Si", -0.85, 1.53, -2.52], ["Si", -1.01, 1.8, 2.32], ["Si", -2.62, 1.69, -0.15], ["N", 0.26, 0.84, 3.04], ["Si", 1.87, 0.3, -2.6], ["N", 1.97, -1.21, 2.28], ["N", -2.41, 1.25, -1.82], ["Si", 2.91, 1.78, -0.21], ["N", 2.49, -1.3, -2.43], ["N", -0.57, -3.69, 0.17]], "-3": [["N", 0.39, 1.02, -1.86], ["N", -0.67, -1.2, 1.69], ["C", -0.46, -2.04, 0.82], ["N", 1.89, 1.06, 0.77], ["N", -1.01, 1.96, 0.78], ["Si", 1.9, 0.84, 2.4], ["N", -0.33, -3.17, 0.24], ["Si", 1.9, 0.78, -2.45], ["Si", -0.76, 2.08, -2.39], ["Si", -2.46, 2.15, 0.02], ["Si", -0.85, 2.13, 2.4], ["N", -2.34, 1.81, -1.69], ["N", 2.44, -0.85, -2.32], ["N", 0.43, 1.28, 3.21], ["Si", 2.95, 2.06, 0.01], ["N", 2.27, -0.78, 2.9]], "-4": [["C", -0.27, -1.95, 0.18], ["N", -1.16, -1.34, 0.97], ["N", 0.68, 0.93, -2.04], ["N", -0.71, 2.18, 0.52], ["N", 2.13, 1.05, 0.49], ["Si", -2.18, 2.22, -0.26], ["Si", 2.16, 0.83, 2.12], ["N", 0.03, -3.14, -0.16], ["Si", -0.56, 2.24, 2.16], ["N", 0.69, 1.28, 2.94], ["N", -2.02, 1.79, -1.94], ["Si", -0.44, 2.02, -2.63], ["C", -2.15, -1.77, 1.92], ["Si", 2.2, 0.81, -2.71], ["N", -3.4, 1.23, 0.49], ["N", 2.47, -0.8, 2.62]]}}}, "notes": {"on all the methods": ["Charges from +3 to −5 were calculated, in a supercell of 84 atoms whose images lie 10.9 Å apart. There, at one mean-value k-point, away from Γ, VASP relaxed 185 defect structures with PBEsol, and then, with r²SCAN, the best at each charge that the defect held. A relaxation stops, often at its first step in the second functional, once it is predicted to gain under 4 meV more in the first or 8 meV in the second (16 after its first step), and that gain is counted. One that runs out of steps may have up to 50 meV left. The size correction (after Kumagai and Oba) uses a static permittivity of 5.0 to 8.9 by axis. Of the structures in PBEsol, 96 began from random distortions, at charges of +2, +1, 0, −1, −2, −3, −4 and −5, and two of these came to no usable end. Where PBEsol left other forms near the best there, the lowest few were relaxed in r²SCAN too. Last, 17 in PBEsol began from the best structure of a nearby charge, which led to a lower state at a charge of −4 and −5. That stage, with its finds carried to nearby charges, lowered the first supercell's own state by 0.96 eV at −4 and 0.55 eV at −5. Since the first supercell's size can decide between close structures, six more of them, at charges of +1, 0, −2 and −3, were relaxed in r²SCAN in a larger one too. No clearly lower state came of that.", "Only the nearest neighbours are listed, so longer bonds may be left out.", "Every value leaves out spin–orbit coupling, which in r²SCAN hardly changes the host's gap.", "The host was relaxed with its symmetry kept. On a coarser k-mesh that both codes took, VASP's gap with the supercell's PAW files differs from our DFT code's in HSE06 by +0.001 eV (+0.0%), and in DD-RSH-CAM by +0.026 eV (+0.4%).", "DD-RSH-CAM's share of exact exchange comes from the electronic permittivity in r²SCAN, and wasn't made self-consistent. Fitted to the screening in the random-phase approximation on r²SCAN's bands, its inverse range is 1.31 Å⁻¹.", "The search can still miss a lower structure. In 91 settled defects of a random sample, twelve further random starting structures at each charge that they held lowered the least energy at some Fermi level by over 0.1 eV in 11, in r²SCAN's first supercell. The median of those falls was 0.4 eV (17% of the gap), and the largest 1.9 eV. Counting unstable charges too, 27 of 424 states fell by over 0.1 eV. This record's values include no such further random structures.", "To scale any error here, 0.1 eV is 1.7% of this crystal's gap in HSE06. The tests and other runs of ours that the methods' notes cite mostly used earlier builds of the programs."], "on r²SCAN": ["Aligned by the mean electrostatic potential, HSE06's valence-band top lies 0.61 eV below r²SCAN's, and its conduction-band bottom 0.23 eV above r²SCAN's, whose gap is 4.94 eV with the supercell's settings. Unless it is said below, a deep level stays put while those edges move, so its depth changes by that edge's shift.", "With r²SCAN, VASP also relaxed the states that are stable or nearly so in a larger supercell, of 168 atoms whose images lie 13.9 Å apart, and corrected them likewise. That changed their energies by +0.11 eV at +2, +0.03 eV at +1, −0.03 eV at 0, +0.01 eV at −1, +0.04 eV at −2, +0.21 eV at −3 and +0.23 eV at −4. The results include those changes, while the structures and the relaxation that follows a capture are the first cell's. Any other charge takes the change of the nearest one that was repeated. Counting from the valence-band top, the first cell alone gave (+2/+1) at 0.12 eV; (+1/0) at 1.20 eV; (0/−1) at 2.26 eV; (−1/−2) at 3.90 eV; (−2/−3) at 5.04 eV; (−3/−4) at 5.21 eV. A still larger cell might move (−2/−3) by up to as much again, either way.", "At a charge of −1, it has 4 N at 1.98 to 2.05 Å, where Si had 4 N at 1.69 to 1.73 Å, and lies 0.4 Å off the site, and one N atom has moved 1.0 Å off its site. At a charge of −2, with one unpaired electron and 85% of the atoms' spin on one Rh, it has 4 N at 2.05 to 2.12 Å, where Si had 4 N at 1.69 to 1.73 Å, and lies 0.4 Å off the site, and one N atom has moved 1.3 Å off its site. At a charge of 0, with one unpaired electron and 60% of the atoms' spin on one Rh, it has 4 N at 1.96 Å, where Si had 4 N at 1.69 to 1.73 Å, and lies 0.3 Å off the site, and one N atom has moved 0.8 Å away from the defect's site. At a charge of +1, it has 4 N at 1.86 to 1.95 Å, where Si had 4 N at 1.69 to 1.73 Å. At a charge of −3, with two unpaired electrons and 87% of the atoms' spin on one Rh, it has 4 N at 2.16 to 2.33 Å and 1 C at 2.24 Å, where Si had 4 N at 1.69 to 1.73 Å, and lies 0.9 Å off the site, and one N atom has moved 1.6 Å away from the defect's site.", "At a charge of −5 it or the atoms near it can rearrange, but the best such structure that was found misses being stable by 0.49 eV where it comes nearest: it has 1 C at 1.90 Å and 1 N at 2.03 Å, where Si had 4 N at 1.69 to 1.73 Å (of which 3 N are now 2.34 to 2.76 Å away), and lies 1.2 Å off the site, and one N atom has moved 1.9 Å away from the defect's site.", "By these energies the crystal can't form from N₂ at 1000 K and 1 bar (−1.03 eV for N), so, of the growths that its competing phases allow, the one that needs the least of that gas is taken, whether or not it is the best. These energies put the crystal 82 meV per atom above its competing phases of other formulas, so it is taken as level with them, which narrows the chemical potentials' range or fixes them.", "Of that relaxation, 0.23 eV is the correction for the cell's size, mostly for the ions' polarisation beyond it. The motion and its forces are only those within the cell. That makes the band 0.62 eV wide at half its height in the cold, and 0.63 eV at 300 K. The two states' parabolas cross 3.0 eV up, which is the classical barrier to capture without light. Any error in HSE06's gap passes into these energies. Stiff modes rule the phonons' mean energy, and far softer ones the atoms' motion, so that Huang–Rhys factor can't be trusted. This isn't the light of a transition within Rh's own d or f shells, which wasn't calculated. The electron is taken from its band's edge, though by this method it first traps itself in this crystal, by 1.38 eV, which would lower the zero-phonon line by as much. In our tests of an earlier version of this method in GaN, emission peaks were 0.15 to 0.9 eV too low, or 4 to 26% of its gap.", "Where Rh has a partly filled d or f shell, its levels are less sure, since r²SCAN misplaces such a shell. The spin isn't settled, since in the first supercell, with three unpaired electrons the charge of −2 lies only about 0.12 eV higher than with one. That near the valence-band top, and at so high a charge, (+2/+1) may not lie in the gap at all, given the error of the correction for the cell's size.", "With the Fermi level at the valence-band top, the formation energy is 3.92 eV at a charge of +3. By these runs that charge is never stable, and in a larger cell the defect may not keep it.", "With the Fermi level less than 0.64 eV below the conduction-band bottom its energy is below zero, so it would form until it had pushed the Fermi level back. No growth is in equilibrium with so unstable a crystal. ", "The size correction reaches 6.0 eV in the first supercell, so the energy at a charge of −3, −4 and −5 is less sure. The level (+2/+1) lies inside r²SCAN's own valence band, and would leave the gap if it moved with that edge to HSE06's. By this method, the last hole at a charge of +2 is bound hardly more deeply, if at all, than one that traps itself in the perfect crystal, which gains 0.30 eV with its self-interaction avoided. So it may belong or pass to the host, and that charge may not be stable. By this method, the last electron at a charge of −3 and −4 is bound hardly more deeply, if at all, than one that traps itself in the perfect crystal, which gains 1.38 eV with its self-interaction avoided. So it may belong or pass to the host, and those charges may not be stable. The charge −3 is stable by only 0.01 eV, which is within this method's error, so it may not be stable at all. Its structure at a charge of +2 and −4 isn't described here, and may differ by bonds that are broken or made. HSE06 often makes so wide a gap too narrow, by a few tenths of an eV or, in the widest, by over 2 eV, so levels may lie further from one edge or both than is given, and one just inside the true gap may be missed. The edges' error also passes into the formation energies of charged states, and of those with a shallow or localised carrier.", "The chemical potentials rest on energies at 0 K in r²SCAN, by our DFT code, of the elements, the host and any competing phases, each relaxed within its symmetry and searched for lower magnetic states in small cells. Those phases were picked from lists of known and predicted crystals by earlier calculations and learned potentials' estimates, so one may have been missed. Unmeasured cells that seem to be only the host with a little of the guest weren't counted."], "on HSE06": ["Our DFT code then relaxed the perfect cell and 16 of the defect's structures in HSE06, on the same lattice. The perfect cell's atoms moved by up to 0.01 Å, which gained 0.07 eV, and the defect's structures were given the same moves beforehand. The valence-band top and the gap of 5.78 eV are HSE06's by our DFT code for the crystal's own cell, whose atoms were relaxed likewise, but on a k-mesh and with its symmetry kept. That widened the gap by 0.01 eV.", "At each structure's end our DFT code searched for a lower electronic state, with the net spin free. The atoms were held in that search, so it can miss a state that is lower only once they have moved. For the states that count it found none more than 0.03 eV lower.", "At a charge of +3 the defect was also relaxed from the structure and spin that it has in DD-RSH-CAM, which gave no clearly lower state that it holds tightly. At a charge of +1 the defect was also relaxed from the structure and spin that it has in DD-RSH-CAM, which gave no clearly lower state that it holds tightly. At a charge of 0 the defect was also relaxed from the structure and spin that it has in DD-RSH-CAM, which gave no clearly lower state that it holds tightly. At a charge of −1 the defect was also relaxed from the structure and spin that it has in DD-RSH-CAM, which gave no clearly lower state that it holds tightly. At a charge of −2 the defect was also relaxed from the structure and spin that it has in DD-RSH-CAM, which gave no clearly lower state that it holds tightly.", "With r²SCAN, VASP also relaxed the states that are stable or nearly so in a larger supercell, of 168 atoms whose images lie 13.9 Å apart, and corrected them likewise. That changed their energies by +0.11 eV at +2, +0.03 eV at +1, −0.03 eV at 0, +0.01 eV at −1, +0.04 eV at −2, +0.21 eV at −3 and +0.23 eV at −4. HSE06 wasn't run in that cell, and its energies at those charges are given the same changes. A still larger cell might move a level by up to as much again, either way. Any other charge takes the change of the nearest one that was repeated.", "As the Fermi level rises through the gap, the defect's charge goes from +1 to 0, then −1, then −2, then −4. (+1/0) lies 0.85 eV above the valence-band top and 4.93 eV below the conduction-band bottom. (0/−1) lies 2.03 eV above the valence-band top and 3.75 eV below the conduction-band bottom. (−1/−2) lies 3.69 eV above the valence-band top and 2.09 eV below the conduction-band bottom. (−2/−4) lies 5.27 eV above the valence-band top and 0.51 eV below the conduction-band bottom. It takes more than one electron at once, but there the charge −3 lies 0.03 eV higher, so near that a negative U isn't shown.", "Counting from the valence-band top, the study from r²SCAN's energies, in HSE06's gap of 5.77 eV on r²SCAN's structure, has (+2/+1) at 0.04 eV; (+1/0) at 1.14 eV; (0/−1) at 2.30 eV; (−1/−2) at 3.92 eV; (−2/−3) at 5.21 eV; (−3/−4) at 5.23 eV.", "At a charge of −1, it has 4 N at 1.97 to 2.03 Å, where Si had 4 N at 1.69 to 1.73 Å, and lies 0.4 Å off the site, and one N atom has moved 1.0 Å off its site. At a charge of 0, with one unpaired electron and 51% of the atoms' spin on one Rh, it has 4 N at 1.94 Å, where Si had 4 N at 1.69 to 1.73 Å, and lies 0.3 Å off the site, and one N atom has moved 0.7 Å away from the defect's site. At a charge of −2, with one unpaired electron and 76% of the atoms' spin on one Rh, it has 4 N at 2.03 to 2.10 Å, where Si had 4 N at 1.69 to 1.73 Å, and lies 0.4 Å off the site, and one N atom has moved 1.2 Å off its site. At a charge of +1, it has 4 N at 1.82 to 1.92 Å, where Si had 4 N at 1.69 to 1.73 Å. At a charge of −4, with one unpaired electron and 78% of the atoms' spin on one Rh, it has 1 C at 1.97 Å and 3 N at 2.00 to 2.36 Å, where Si had 4 N at 1.69 to 1.73 Å (of which 1 N is now 2.46 Å away), and lies 1.1 Å off the site, and one N atom has moved 1.7 Å away from the defect's site.", "The defect's own relaxation in HSE06 gained 0.15 eV at +3, 0.10 eV at +2, 0.07 eV at +1, 0.05 eV at 0, 0.03 eV at −1, 0.05 eV at −2, 0.12 eV at −3, 0.03 eV at −4 and 0.04 eV at −5.", "At a charge of −2 the defect can capture a hole from the valence-band top, which frees 3.69 eV. The atoms then rearrange, by 11.0 amu^½ Å in mass-weighted distance, and give 0.92 eV to phonons, so the emission peaks at 2.77 eV. Of that relaxation, 0.21 eV is the correction for the cell's size, mostly for the ions' polarisation beyond it. The motion and its forces are only those within the cell. An atom moves by 1.5 Å or more, even to the nearest copy of the final structure. Any error in HSE06's gap passes into these energies. So this capture's relaxation probably includes a step from one well to another, which one pair of parabolas doesn't describe, and no phonon energy, Huang–Rhys factor, barrier or width is given. This isn't the light of a transition within Rh's own d or f shells, which wasn't calculated. This hybrid's light, as it's calculated here, wasn't checked against measurement.", "Where Rh has a partly filled d or f shell, its levels are less sure, since its starting structures and spins come from semilocal functionals, and a hybrid too can misplace such a shell.", "In the study in r²SCAN, the last electron at a charge of −4 is bound hardly more deeply, if at all, than one that traps itself in the perfect crystal, which gains 1.38 eV with its self-interaction avoided. So it may belong or pass to the host, and that charge may not be stable. HSE06 often makes so wide a gap too narrow, by a few tenths of an eV or, in the widest, by over 2 eV, so levels may lie further from one edge or both than is given, and one just inside the true gap may be missed."], "on DD-RSH-CAM": ["Our DFT code then relaxed the perfect cell and 14 of the defect's structures in DD-RSH-CAM, on the same lattice. The perfect cell's atoms moved by up to 0.05 Å, which gained 0.36 eV, and the defect's structures were given the same moves beforehand. The valence-band top and the gap of 7.46 eV are DD-RSH-CAM's by our DFT code for the crystal's own cell, whose atoms were relaxed likewise, but on a k-mesh and with its symmetry kept. That widened the gap by 0.04 eV. DD-RSH-CAM's share of exact exchange falls from 100% at short range to 30% at long range, which is the inverse of the crystal's electronic permittivity, and is half way between at 0.4 Å.", "At each structure's end our DFT code searched for a lower electronic state, with the net spin free. The atoms were held in that search, so it can miss a state that is lower only once they have moved. At a charge of +3 the state that counts is that search's, with four unpaired electrons, and lies 0.21 eV below the state with two unpaired electrons from which the search began, which is part of its gain on relaxing.", "At a charge of +1 the defect was also relaxed from the structure and spin that it has in HSE06, which gave no clearly lower state that it holds tightly. At a charge of 0 the defect was also relaxed from the structure and spin that it has in HSE06, which gave no clearly lower state that it holds tightly. At a charge of −1 the defect was also relaxed from the structure and spin that it has in HSE06, which gave no clearly lower state that it holds tightly.", "With r²SCAN, VASP also relaxed the states that are stable or nearly so in a larger supercell, of 168 atoms whose images lie 13.9 Å apart, and corrected them likewise. That changed their energies by +0.11 eV at +2, +0.03 eV at +1, −0.03 eV at 0, +0.01 eV at −1, +0.04 eV at −2, +0.21 eV at −3 and +0.23 eV at −4. DD-RSH-CAM wasn't run in that cell, and its energies at those charges are given the same changes. A still larger cell might move a level by up to as much again, either way. Any other charge takes the change of the nearest one that was repeated.", "As the Fermi level rises through the gap, the defect's charge goes from +3 to +1, then 0, then −1, then −2, then −3, then −4, then −5. (+3/+1) lies 0.61 eV above the valence-band top and 6.85 eV below the conduction-band bottom. It takes more than one electron at once (negative U), and there the charge +2 lies 0.36 eV higher. (+1/0) lies 1.35 eV above the valence-band top and 6.11 eV below the conduction-band bottom. (0/−1) lies 2.68 eV above the valence-band top and 4.78 eV below the conduction-band bottom. (−1/−2) lies 4.15 eV above the valence-band top and 3.31 eV below the conduction-band bottom. (−2/−3) lies 6.26 eV above the valence-band top and 1.19 eV below the conduction-band bottom. (−3/−4) lies 6.88 eV above the valence-band top and 0.58 eV below the conduction-band bottom. (−4/−5) lies 7.40 eV above the valence-band top and 0.06 eV below the conduction-band bottom.", "Counting from the valence-band top, the study from r²SCAN's energies, in HSE06's gap of 5.8 eV, has (+2/+1) at 0.04 eV; (+1/0) at 1.14 eV; (0/−1) at 2.30 eV; (−1/−2) at 3.92 eV; (−2/−3) at 5.21 eV; (−3/−4) at 5.23 eV.", "At a charge of −1, it has 4 N at 1.95 to 2.02 Å, where Si had 4 N at 1.69 to 1.73 Å, and lies 0.4 Å off the site, and one N atom has moved 1.0 Å off its site. At a charge of 0, with one unpaired electron and 59% of the atoms' spin on one Rh, it has 4 N at 1.92 Å, where Si had 4 N at 1.69 to 1.73 Å, and lies 0.3 Å off the site, and one N atom has moved 0.8 Å off its site. At a charge of −2, with three unpaired electrons and 79% of the atoms' spin on one Rh, it has 4 N at 2.07 to 2.15 Å, where Si had 4 N at 1.69 to 1.73 Å, and lies 0.4 Å off the site, and one N atom has moved 1.1 Å away from the defect's site. At a charge of +1, it has 4 N at 1.81 to 1.91 Å, where Si had 4 N at 1.69 to 1.73 Å. At a charge of −3, with two unpaired electrons and 86% of the atoms' spin on one Rh, it has 4 N at 2.17 to 2.33 Å, where Si had 4 N at 1.69 to 1.73 Å, and lies 0.7 Å off the site, and one N atom has moved 1.5 Å away from the defect's site.", "The defect's own relaxation in DD-RSH-CAM gained 1.01 eV at +3, 0.30 eV at +2, 0.23 eV at +1, 0.24 eV at 0, 0.22 eV at −1, 0.13 eV at −2, 0.43 eV at −3, 0.21 eV at −4 and 0.26 eV at −5.", "At a charge of 0 the defect can capture an electron from the conduction-band bottom, which frees 4.78 eV. The atoms then move, by 2.7 amu^½ Å in mass-weighted distance, and give 0.87 eV to phonons, so the emission peaks at 3.90 eV. Of that relaxation, 0.25 eV is the correction for the cell's size, mostly for the ions' polarisation beyond it. The motion and its forces are only those within the cell. By the forces that set off that motion, the phonons' mean energy is 115 meV. That makes the band 0.75 eV wide at half its height in the cold, and 0.76 eV at 300 K. The two states' parabolas cross 4.4 eV up, which is the classical barrier to capture without light. Any error in DD-RSH-CAM's gap passes into these energies. Stiff modes rule the phonons' mean energy, and far softer ones the atoms' motion, so that Huang–Rhys factor can't be trusted. This isn't the light of a transition within Rh's own d or f shells, which wasn't calculated. This hybrid's light, as it's calculated here, wasn't checked against measurement.", "Where Rh has a partly filled d or f shell, its levels are less sure, since its starting structures and spins come from semilocal functionals, and a hybrid too can misplace such a shell. That near the conduction-band bottom, and at so high a charge, (−4/−5) may not lie in the gap at all, given the error of the correction for the cell's size. At a charge of −5 the correction for the cell's size is 6.2 eV. It takes the charge as a point, and hasn't been tested here at so high a charge, so what rests on that state is less sure than usual.", "In the study in r²SCAN, the last hole at a charge of +3 is bound hardly more deeply, if at all, than one that traps itself in the perfect crystal, which gains 0.30 eV with its self-interaction avoided. So it may belong or pass to the host, and that charge may not be stable. In the study in r²SCAN, the last electron at a charge of −3, −4 and −5 is bound hardly more deeply, if at all, than one that traps itself in the perfect crystal, which gains 1.38 eV with its self-interaction avoided. So it may belong or pass to the host, and those charges may not be stable.", "The search can miss holes that are trapped on separate anions, and the hybrid was given a further start for them only where its notes say so, on one choice of atoms. So a state with several holes may lie lower than any here, by some tenths of an eV or more, which would move or add levels on the valence band's side.", "No charge more positive than +3 was calculated, though it may reach one, so a level may be missing, and the formation energy too high."]}, "run_times": ["HSE06 single point, with a search for lower states, in our DFT code, 2 runs (84 atoms): 110 to 262 s each on 8 vCPUs (AMD EPYC).", "HSE06 relaxation, with a search for lower states, in our DFT code, 17 runs (84 atoms): 236 to 4,382 s each on 8 vCPUs (AMD EPYC, Intel Xeon).", "HSE06 band edges of the host in our DFT code (14 atoms): 15 s on 16 vCPUs (AMD EPYC).", "HSE06 relaxation of the host's own cell in our DFT code (14 atoms): 46 s on 8 vCPUs (Intel Xeon).", "HSE06 band edges of the host in our DFT code (14 atoms): 40 s on 8 vCPUs (AMD EPYC).", "DD-RSH-CAM single point, with a search for lower states, in our DFT code, 2 runs (84 atoms): 283 to 303 s each on 8 vCPUs (AMD EPYC).", "DD-RSH-CAM relaxation, with a search for lower states, in our DFT code, 16 runs (84 atoms): 471 to 9,367 s each on 8 vCPUs (AMD EPYC, Intel Xeon).", "DD-RSH-CAM band edges of the host in our DFT code (14 atoms): 22 s on 16 vCPUs (AMD EPYC).", "DD-RSH-CAM relaxation of the host's own cell in our DFT code (14 atoms): 86 s on 8 vCPUs (AMD EPYC).", "DD-RSH-CAM band edges of the host in our DFT code (14 atoms): 120 s on 8 vCPUs (Intel Xeon).", "HSE06 single point of a reference in our DFT code, 2 runs (1 to 2 atoms): 13 to 35 s each on 8 vCPUs (AMD EPYC).", "r²SCAN single point, with a search for lower states, in our DFT code, 8 runs (84 atoms): 35 to 198 s each on 8 vCPUs (AMD EPYC, Intel Xeon).", "r²SCAN single point of a reference in our DFT code, 2 runs (1 to 2 atoms): 3 to 5 s each on 8 vCPUs (AMD EPYC, Intel Xeon).", "G₀W₀ of the host in our DFT code (14 atoms): 20 s on 16 vCPUs (Intel Xeon).", "G₀W₀ of a doped supercell in our DFT code, 2 runs (84 atoms): 53 s each on 16 vCPUs (AMD EPYC)."]}